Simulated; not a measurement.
{"formula": "La3Al2RhO9", "space_group": "P-3m1", "property": "band gap under pressure", "method": {"name": "r²SCAN, from cells of slightly less and more volume with the shape and atoms relaxed, at 0 K", "program": "dft", "known_error": "In our tests of r²SCAN on nine mostly stiff crystals without moments, the gap's dE/d ln V was on average 1.0 eV from the measured one and its dE/dP 7 meV per GPa, though a soft crystal's error per GPa can be many times that."}, "notes": ["The remaining notes are on the crystal's structure and ground state.", "In our tests on compounds of Rh, Ir, Pd, Pt or Au with oxygen or a halogen, the gap in r²SCAN was typically 30 to 50% narrower than HSE06's, which may itself be too wide."], "caution": "Some of these results are doubtful; see the notes after them.", "structure": {"cell": {"a": 5.419, "c": 6.669}, "sites": [["La", "1a", 0, 0, 0], ["La", "2d", "1/3", "2/3", 0.3372], ["Al", "2d", "1/3", "2/3", 0.8431], ["Rh", "1b", 0, 0, 0.5], ["O", "3e", 0.5, 0, 0], ["O", "6i", 0.1722, 0.8278, 0.6757]], "relaxed_in": "r²SCAN", "starting_structure": "a calculated one from the Alexandria database"}, "values": {"gap_slope_with_pressure_meV_per_GPa": null, "gap_slope_with_log_volume_eV": null, "least_direct_gap_slope_with_log_volume_eV": -4.32, "hydrostatic_bulk_modulus_GPa": 210}, "ground_state": {"method": "r²SCAN", "program": "dft", "energy_above_hull_meV_per_atom": 43, "band_gap_eV": 2.43, "magnetic_order": "none"}, "notes_on_the_results": {"notes": ["With 2% less and more volume (steps of 0.02 in ln V), and the shape and atoms relaxed, the pressure changes by +4.37 and −4.01 GPa, which is a bulk modulus of 210 GPa. Each 1% of volume changes a by 0.33% and c by 0.33%.", "The r²SCAN gap changes by +14 meV when squeezed and by −83 meV when stretched. Those make no single slope, as the bottom of the conduction bands moves to another k-point when squeezed. The squeezed side alone gives a dE/d ln V of −0.69 eV and the stretched side −4.17, and neither counts as a result.", "The least direct gap changes by +87 meV when squeezed and by −85 meV when stretched, so its dE/d ln V is −4.32 eV and its dE/dP is 20.6 meV per GPa."]}, "run_times": {"this_property": ["r²SCAN relaxation in a fixed cell, 5 runs (15 atoms, 288 k-points): from 9 s (2 steps) to 18 s (5 steps) on 16 vCPUs, summing to 65 s.", "r²SCAN single point with band energies, 3 runs (15 atoms, 72 k-points): from 8 s (bands at 26 k-points) to 13 s (bands at 46 k-points) on 4 vCPUs (AMD EPYC), summing to 32 s.", "Together these used 19 vCPU-minutes."]}}